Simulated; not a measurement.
{"formula": "Sn3O4", "space_group": "P4_2/mbc", "property": "point defect", "of": {"defect": "Sn vacancy", "site": ["Sn", "8h", 0.1482, 0.1657, 0]}, "method": {"name": "r²SCAN supercell at one k-point, searched from several starting structures in PBEsol, corrected for its size, and set against HSE06's band edges", "program": "VASP 6.6.1, with our DFT code for the band edges and the permittivity, and pydefect 0.10.1 for the correction"}, "notes": ["The remaining notes are on the crystal's structure and ground state.", "The gap in r²SCAN is typically 20 to 30% too narrow, by our tests."], "caution": "Some of these results are doubtful; see the notes after them.", "structure": {"cell": {"a": 8.678, "c": 6.222}, "sites": [["Sn", "4d", 0, 0.5, 0.25], ["Sn", "8h", 0.1482, 0.1657, 0], ["O", "8g", 0.3314, 0.8314, 0.25], ["O", "8h", 0.1002, 0.6246, 0]], "relaxed_in": "r²SCAN", "starting_structure": "a guess, made by putting other elements into another crystal's structure, and relaxing or resizing it with learned potentials"}, "values": {"host_band_gap_eV": 2.35, "stable_charges": [-1, -2], "further_charges_may_be_stable": true, "transition_levels": [{"charges": "-1/-2", "above_valence_band_eV": null, "below_conduction_band_eV": null}], "formation_energy_with_fermi_level_at_valence_band_top_eV": {"-1": null, "-2": 4.59}, "formation_energy_with_fermi_level_in_mid_gap_eV": 2.24, "growth_for_these_energies": {"favours_the_defect": "most", "chemical_potentials_from_elements_at_0_K_eV": {"Sn": 0.0}, "in_equilibrium_with": ["the phases into which the crystal would decompose, in its place", "elemental Sn"]}}, "ground_state": {"method": "r²SCAN", "program": "our DFT code", "energy_above_hull_meV_per_atom": 38, "magnetic_order": "none"}, "notes_on_the_results": {"notes": ["Charges from +2 to −2 were calculated, in a supercell of 56 atoms whose images lie 10.7 Å apart. There, at one mean-value k-point, away from Γ, VASP relaxed 17 defect structures with PBEsol, and then, with r²SCAN, the best at each charge that the defect held. A relaxation stops, often at its first step in the second functional, once it is predicted to gain under 4 meV more in the first or 8 meV in the second, and that gain is counted. One that runs out of steps may have up to 50 meV left. The size correction (after Kumagai and Oba) uses a static permittivity of 11.0 to 14.0 by axis. Of two sites it is on the one that is lowest at a charge of 0, by 1.84 eV in PBEsol. Its other charges were started only there, and on another site its levels may differ.", "Aligned by the mean electrostatic potential, HSE06's valence-band top lies 0.31 eV below r²SCAN's, and its conduction-band bottom 0.21 eV above r²SCAN's, whose gap is 1.84 eV with the supercell's settings. These values leave out spin–orbit coupling, which hardly changes the ground state's gap. Unless it is said below, a deep level stays put while those edges move, so its depth changes by that edge's shift.", "The level (−1/−2) isn't settled: at a charge of −1, its hole might trap itself in so polar a crystal, and no distortion that would trap it was calculated. It isn't known whether the defect can turn positive.", "At a charge of −2, its 3 nearest O (at first 2.13 to 2.21 Å away) move about 0.15 Å outwards.", "These energies put the crystal 38 meV per atom above its competing phases of other formulas, so it is taken as level with them, which narrows the chemical potentials' range or fixes them.", "These further numbers aren't settled. With a calculated band mass of 1.3 free-electron masses, a hydrogen-like model would bind the hole at a charge of −1 by roughly 0.43 eV, though it doesn't hold for so tight an orbit.", "Two or more of the vacancy's holes can bond the anions around it in many ways, and the search began from few of those. In our tests on cations' vacancies a wider one lowered some states by over 1 eV, and changed the stable charges of 25 of 38, mostly by adding a positive one low in the gap. So at the charges that hold that many holes the energy may be too high, and a stable charge or a level may be missing or wrong. A separate search, for the crystal's doping limits, found this defect lower, with a formation energy at the valence-band top of 9.05 eV at a charge of −4, though perhaps on another site. So a stable charge or a level may be missing or wrong here. Whether a charge more positive than −1 is stable isn't known, since that turns on an energy that this method can't give.", "These numbers aren't settled, and are only for information. With the Fermi level at the valence-band top, the formation energy came out at 4.23 eV or less at a charge of 0 and 4.34 eV or less at −1. A bound isn't a run's energy, but that of the next charge with a weakly bound carrier added.", "O₂ is taken as no richer than at 1000 K and 1 bar, and all else is at 0 K. With the Fermi level less than 0.05 eV below the conduction-band bottom its energy is below zero, so it would form until it had pushed the Fermi level back."], "on_the_method": {"known_error": "This sort of defect wasn't checked systematically, but donors' levels deeper than 0.1 eV were 0.4 eV from measured ones on average, and anion vacancies' 0.6 eV; formation energies were 0.5 eV off for Schottky and Frenkel pairs, nearly all in halides, and a like calculation of neutral oxygen vacancies was 0.8 eV off."}}, "run_times": {"this_property": ["Our DFT code, r²SCAN single point (28 atoms, 24 k-points): 18 s on 4 vCPUs (AMD EPYC).", "Our DFT code, HSE06 single point with band energies (28 atoms, 36 k-points, bands at 1 k-point): 2.6 min on 16 vCPUs (AMD EPYC).", "Our DFT code, r²SCAN single point with band energies (28 atoms, 54 k-points, bands at 4 k-points): 30 s on 4 vCPUs (AMD EPYC).", "Our DFT code, r²SCAN DFPT Γ-point phonons, permittivity and Born charges with their ground state (28 atoms, 45 k-points, further k-points of its own for the field's response): 2.0 min on 16 vCPUs (AMD EPYC).", "pydefect, finite-size charge corrections, 14 runs: 2 s each on 4 vCPUs (Intel Xeon), summing to 28 s.", "Its runs, timed or not, include those on the perfect crystal, and any on an element, but not those behind its hull of competing phases."]}}